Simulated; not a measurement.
{"material": "amorphous SiO₂/largely crystalline HfO₂ with an oxide layer of 50% Dy and 50% Pr", "family": "dipole layers between amorphous silica and largely crystalline hafnia", "design": {"dopant": "Pr", "codopant": "Dy", "share": 50}, "added_cations_1e14_per_cm2": {"Dy": 3.63, "Pr": 3.63}, "method": "Learned potentials made this structure. NEP89 quenched the two films, and PET-MAD relaxed them, and then, with every mass set to 25 u, melted the middle of the stack at 5000 K, held it at 3200 K for 4.5 ps, cooled it to 1400 K in 9 ps and then to 100 K, and relaxed it. r²SCAN in our DFT code at 500 eV (PAW, Γ point, dipole correction) then relaxed it for up to 12 steps, towards 0.12 eV/Å. Atoms tagged 0 stayed where the potentials put them, and those tagged 2 moved as one body. The undoped stacks' and crystalline oxides' values were calculated beforehand in our DFT code, with the same PAW files. A threshold shift is the vacuum step of a blank, which is the same stack with a layer of HfO₂, less this stack's. The learned potential is poor for open 4f shells, so it melted Y in place of Dy, and only the DFT relaxation tells the two apart. There Dy is trivalent, with its 4f electrons held in the core, so their levels are left out of the gap. The learned potential is poor for open 4f shells, so it melted La in place of Pr, and only the DFT relaxation tells the two apart. There Pr is trivalent, with its 4f electrons held in the core, so their levels are left out of the gap.", "check_against_measurements": "This method missed its check: for six elements, differences between mean shifts were 0.32 V off, where 0.25 was allowed and predicting no change gives 0.44. That supports a large change's direction, and not its size. The other quantities are unchecked. Measured with Dy alone, in other stacks: about −0.25 V from a 1 nm cap, of which an unknown share reached the interface (Van Elshocht et al., Journal of Vacuum Science and Technology B 27, 209, 2009). No measured shift was compared for Pr.", "limits": "There is no silicon channel, gate metal or fixed charge, and the layer was put at the interface by hand. The potentials have no explicit long-range electrostatics. PET-MAD's energies favour large dipoles more than r²SCAN's do, so it probably exaggerates differences between layers. The slab's free faces can set its gap. The melt's height is fixed by an assumed volume for each oxide, which the added thickness mostly repeats.", "note": "This is one small glass. Its step scatters from glass to glass by 0.6 to 1.2 V, depending on the layer, so only the mean of many is a prediction. A state's shares are as our DFT code divides it among the atoms, and another division would give other shares.", "caution": "Some of these results are doubtful; see the notes after them.", "zero_of_the_shifts": "The blank only adds HfO₂ to HfO₂, which should shift nothing, yet its vacuum step lies 0.26 ± 0.05 V from that of the stack with no layer, for an unknown cause. So the zero of these shifts is unsure by about that much, and those from the blank were mostly more negative than the measured ones.", "threshold_shift_of_all_cells_V": {"mean": -0.549, "standard_error": 0.068, "cells": 128, "mean_from_the_stack_with_no_layer": -0.284}, "r2SCAN": {"vacuum_step_hafnia_less_silica_eV": -1.284, "slab_gap_eV": 3.788, "highest_filled_state_shares": {"Si": 0.03, "O": 0.95, "Hf": 0.0, "Pr": 0.0, "Dy": 0.01}, "lowest_empty_state_shares": {"Si": 0.0, "O": 0.4, "Hf": 0.58, "Pr": 0.01, "Dy": 0.0}, "threshold_shift_V": 0.018, "largest_force_left_eV_per_angstrom": 0.066, "dopants": {"Dy": {"effective_coordination_number": 4.86, "oxygen_bond_angstrom": 2.258, "share_of_its_oxygens_on_Si": 0.59, "share_of_its_oxygens_on_Hf": 0.45}, "Pr": {"effective_coordination_number": 5.67, "oxygen_bond_angstrom": 2.418, "share_of_its_oxygens_on_Si": 0.24, "share_of_its_oxygens_on_Hf": 0.76}}, "Si_O_Si_bridges": 42, "oxygens_on_one_Si": 13, "O_O_bonds": 0}, "structure_from_the_learned_potentials": {"cell_angstrom": [10.5, 10.5, 29.0], "elements": "Si O Si O O O O O O Si O O Si O O O Si O O O Si O O O Si O O O O O Si O Si Si Si Si Si Si O O O O O Si Si O O O Si O O Si O Si Si O O Si O Si O O O O Si O O O O O Si O O O O Hf O O O O Hf O O Hf O Hf Hf O O O O O Hf O Hf O Hf O Hf Hf Hf O Hf O Hf O Hf O Hf O O Hf O O Hf O Hf O O O O O O Hf Hf Hf Hf O O O O Hf O O O O O O O O O Hf O O Pr Dy O O O O O Pr O Pr O Pr O O O O Dy O Dy Dy", "tags": "11010110011110111000000011111010111100011100100100101001100110111001000112222112122212121111211211121212221122211211221112111221122222221111221211111111111111111111", "positions_angstrom": [[7.58, 2.122, 11.832], [9.71, 7.844, 14.751], [9.562, 9.841, 6.357], [0.009, 7.845, 12.032], [8.583, 8.67, 5.749], [3.373, 2.778, 11.256], [1.295, 1.382, 11.69], [3.155, 3.699, 7.912], [9.185, 4.072, 5.652], [4.956, 5.277, 10.679], [3.268, 0.491, 9.528], [7.443, 0.44, 11.672], [8.102, 7.466, 9.347], [2.905, 9.26, 7.645], [4.088, 8.553, 9.932], [7.955, 5.795, 9.43], [2.908, 9.457, 9.273], [1.441, 1.63, 7.348], [7.373, 2.01, 5.832], [2.531, 6.176, 7.362], [7.741, 3.559, 6.283], [5.068, 5.57, 7.642], [2.299, 7.861, 5.421], [6.284, 1.317, 8.103], [10.376, 0.71, 12.079], [1.355, 3.08, 9.67], [9.702, 7.801, 9.469], [4.733, 4.629, 12.173], [5.662, 7.072, 15.511], [8.574, 0.166, 7.374], [7.191, 9.348, 11.789], [7.752, 3.458, 7.939], [4.646, 7.978, 11.34], [7.478, 4.212, 9.381], [4.597, 2.969, 12.377], [5.197, 5.607, 16.101], [7.122, 0.737, 6.847], [2.515, 6.272, 5.744], [0.587, 4.054, 7.367], [9.982, 10.115, 10.932], [1.586, 2.619, 15.85], [3.57, 5.425, 9.806], [2.121, 0.061, 5.444], [1.067, 1.28, 5.779], [9.319, 7.59, 13.157], [4.037, 5.784, 5.267], [10.129, 0.573, 5.444], [1.54, 8.86, 9.948], [3.575, 5.255, 8.196], [0.416, 9.106, 6.869], [9.346, 1.977, 12.1], [7.108, 8.424, 6.448], [8.908, 6.043, 13.08], [5.492, 5.781, 6.081], [1.964, 9.177, 6.318], [7.522, 8.452, 10.485], [5.615, 6.71, 10.876], [1.657, 3.068, 8.084], [7.347, 8.009, 8.007], [1.713, 2.877, 11.265], [5.057, 6.002, 17.71], [6.373, 9.893, 6.288], [1.149, 4.003, 12.302], [5.831, 4.249, 9.728], [0.075, 8.645, 10.578], [0.985, 2.749, 5.07], [1.237, 5.369, 5.196], [7.966, 3.188, 10.528], [6.233, 7.219, 5.815], [6.572, 4.59, 5.755], [0.334, 4.105, 5.767], [5.603, 9.09, 12.057], [5.957, 0.469, 19.116], [2.392, 8.172, 22.11], [0.629, 3.239, 23.925], [4.141, 7.059, 22.397], [5.887, 5.652, 21.911], [7.991, 1.909, 17.685], [4.008, 1.738, 20.373], [7.645, 0.432, 23.862], [6.55, 9.164, 19.785], [4.137, 3.243, 23.923], [0.636, 0.43, 23.868], [4.135, 1.808, 22.398], [4.844, 0.303, 16.156], [0.641, 7.056, 22.403], [9.365, 2.13, 19.34], [7.633, 3.242, 23.921], [9.635, 3.825, 18.36], [8.128, 5.809, 17.21], [0.834, 2.122, 20.271], [10.468, 0.094, 13.554], [9.384, 4.392, 23.498], [10.314, 0.942, 18.118], [5.809, 2.516, 19.503], [2.38, 0.396, 21.913], [10.09, 9.498, 18.417], [2.669, 2.038, 18.339], [6.538, 0.453, 17.194], [2.383, 4.391, 23.498], [2.353, 7.799, 19.608], [5.885, 2.923, 22.103], [0.814, 7.621, 16.066], [4.134, 5.683, 23.864], [0.631, 1.805, 22.396], [4.147, 8.491, 23.925], [5.619, 5.759, 19.589], [0.708, 9.594, 16.618], [5.886, 4.393, 23.492], [7.641, 8.492, 23.923], [5.892, 8.176, 22.102], [2.502, 0.51, 19.653], [6.283, 8.789, 17.843], [9.384, 5.652, 21.917], [7.687, 3.878, 17.009], [1.618, 4.626, 18.434], [9.394, 9.644, 23.494], [9.395, 8.173, 22.11], [5.574, 2.519, 17.505], [3.792, 4.965, 15.591], [2.15, 7.464, 17.719], [0.646, 8.488, 23.93], [0.798, 5.59, 15.544], [2.48, 3.488, 19.716], [0.608, 4.04, 16.712], [7.636, 1.808, 22.392], [5.894, 9.641, 23.493], [7.204, 7.1, 20.124], [1.083, 9.505, 19.719], [5.888, 0.399, 21.911], [7.632, 5.684, 23.87], [7.641, 7.059, 22.397], [4.138, 0.432, 23.866], [2.382, 2.92, 22.113], [9.39, 0.398, 21.907], [2.377, 5.647, 21.915], [6.957, 4.283, 19.099], [3.574, 9.473, 19.082], [4.16, 7.068, 20.259], [8.389, 9.615, 19.51], [0.635, 5.68, 23.875], [2.392, 9.641, 23.498], [7.631, 2.012, 20.338], [9.383, 2.926, 22.105], [2.658, 5.827, 13.637], [3.86, 2.501, 15.974], [9.735, 7.681, 17.624], [2.469, 7.782, 15.023], [8.134, 9.987, 16.345], [8.071, 8.658, 12.992], [7.48, 3.01, 13.193], [10.047, 0.827, 15.573], [9.321, 3.479, 15.688], [9.286, 6.007, 19.325], [5.764, 2.192, 11.528], [4.035, 8.594, 16.569], [6.279, 4.449, 15.76], [4.395, 4.146, 19.842], [3.548, 7.361, 12.321], [0.673, 6.957, 20.284], [7.806, 7.734, 16.186], [4.219, 2.6, 13.858], [4.811, 1.875, 9.459], [9.376, 3.999, 13.348]]}, "structure_after_r2SCAN": {"cell_angstrom": [10.5, 10.5, 29.0], "elements": "Si O Si O O O O O O Si O O Si O O O Si O O O Si O O O Si O O O O O Si O Si Si Si Si Si Si O O O O O Si Si O O O Si O O Si O Si Si O O Si O Si O O O O Si O O O O O Si O O O O Hf O O O O Hf O O Hf O Hf Hf O O O O O Hf O Hf O Hf O Hf Hf Hf O Hf O Hf O Hf O Hf O O Hf O O Hf O Hf O O O O O O Hf Hf Hf Hf O O O O Hf O O O O O O O O O Hf O O Pr Dy O O O O O Pr O Pr O Pr O O O O Dy O Dy Dy", "tags": "11010110011110111000000011111010111100011100100100101001100110111001000112222112122212121111211211121212221122211211221112111221122222221111221211111111111111111111", "positions_angstrom": [[7.667, 2.036, 11.708], [9.856, 7.704, 14.471], [9.562, 9.841, 6.357], [-0.008, 7.826, 11.808], [8.583, 8.67, 5.749], [3.444, 2.811, 11.14], [1.413, 1.335, 11.667], [3.155, 3.699, 7.912], [9.185, 4.072, 5.652], [5.026, 5.291, 10.616], [3.277, 0.499, 9.512], [7.523, 0.368, 11.585], [8.182, 7.449, 9.278], [2.905, 9.26, 7.645], [4.256, 8.599, 9.786], [8.033, 5.796, 9.355], [2.986, 9.453, 9.247], [1.441, 1.63, 7.348], [7.373, 2.01, 5.832], [2.531, 6.176, 7.362], [7.741, 3.559, 6.283], [5.068, 5.57, 7.642], [2.299, 7.861, 5.421], [6.284, 1.317, 8.103], [10.453, 0.645, 11.873], [1.348, 3.055, 9.655], [9.779, 7.798, 9.256], [4.862, 4.594, 12.095], [5.824, 7.082, 15.052], [8.574, 0.166, 7.374], [7.24, 9.293, 11.748], [7.752, 3.458, 7.939], [4.734, 7.954, 11.188], [7.517, 4.24, 9.355], [4.717, 2.925, 12.215], [5.415, 5.602, 15.641], [7.122, 0.737, 6.847], [2.515, 6.272, 5.744], [0.587, 4.054, 7.367], [10.118, 10.13, 10.643], [1.715, 2.613, 15.454], [3.601, 5.416, 9.8], [2.121, 0.061, 5.444], [1.067, 1.28, 5.779], [9.342, 7.525, 12.927], [4.037, 5.784, 5.267], [10.129, 0.573, 5.444], [1.675, 8.75, 9.909], [3.575, 5.255, 8.196], [0.416, 9.106, 6.869], [9.447, 1.926, 11.835], [7.108, 8.424, 6.448], [8.849, 6.012, 12.77], [5.492, 5.781, 6.081], [1.964, 9.177, 6.318], [7.686, 8.393, 10.487], [5.735, 6.704, 10.735], [1.657, 3.068, 8.084], [7.347, 8.009, 8.007], [1.788, 2.828, 11.216], [5.293, 6.002, 17.243], [6.373, 9.893, 6.288], [1.215, 3.969, 12.219], [5.874, 4.255, 9.662], [0.149, 8.62, 10.378], [0.985, 2.749, 5.07], [1.237, 5.369, 5.196], [8.035, 3.294, 10.551], [6.233, 7.219, 5.815], [6.572, 4.59, 5.755], [0.334, 4.105, 5.767], [5.654, 9.038, 11.988], [6.153, 0.497, 18.652], [2.602, 8.168, 21.6], [0.839, 3.235, 23.415], [4.351, 7.054, 21.887], [6.096, 5.648, 21.401], [8.306, 1.888, 17.169], [4.167, 1.748, 19.866], [7.855, 0.428, 23.352], [6.65, 9.161, 19.344], [4.347, 3.239, 23.414], [0.845, 0.426, 23.358], [4.344, 1.804, 21.889], [5.102, 0.313, 15.769], [0.851, 7.052, 21.894], [9.593, 2.153, 18.882], [7.843, 3.237, 23.411], [9.835, 3.858, 17.939], [8.299, 5.832, 16.808], [1.058, 2.182, 19.794], [10.424, -0.05, 13.301], [9.593, 4.387, 22.988], [10.643, 0.96, 17.754], [6.002, 2.529, 19.081], [2.589, 0.391, 21.404], [10.131, 9.514, 17.895], [2.911, 2.092, 17.829], [6.807, 0.448, 16.786], [2.593, 4.386, 22.989], [2.54, 7.845, 19.118], [6.095, 2.919, 21.594], [1.054, 7.664, 15.664], [4.343, 5.678, 23.355], [0.841, 1.801, 21.886], [4.357, 8.487, 23.415], [5.842, 5.771, 19.112], [0.912, 9.618, 16.176], [6.096, 4.388, 22.983], [7.85, 8.487, 23.413], [6.101, 8.171, 21.592], [2.593, 0.527, 19.111], [6.464, 8.803, 17.376], [9.594, 5.647, 21.408], [7.853, 3.892, 16.599], [1.818, 4.645, 18.005], [9.604, 9.64, 22.984], [9.604, 8.169, 21.6], [5.895, 2.566, 17.067], [4.017, 4.889, 15.216], [2.44, 7.464, 17.242], [0.856, 8.484, 23.421], [1.043, 5.608, 15.138], [2.706, 3.515, 19.27], [0.8, 4.081, 16.301], [7.846, 1.803, 21.882], [6.104, 9.636, 22.984], [7.43, 7.104, 19.643], [1.224, 9.488, 19.181], [6.098, 0.394, 21.401], [7.842, 5.68, 23.36], [7.851, 7.054, 21.888], [4.347, 0.428, 23.357], [2.592, 2.915, 21.603], [9.599, 0.394, 21.397], [2.587, 5.643, 21.405], [7.179, 4.282, 18.672], [3.749, 9.537, 18.59], [4.407, 7.138, 19.752], [8.488, 9.636, 19.092], [0.845, 5.676, 23.365], [2.602, 9.637, 22.989], [7.838, 2.016, 19.84], [9.593, 2.922, 21.595], [2.769, 5.706, 13.383], [4.025, 2.439, 15.728], [10.027, 7.626, 17.264], [2.674, 7.781, 14.591], [8.55, 9.917, 16.214], [8.076, 8.603, 12.985], [7.588, 2.795, 13.135], [10.287, 0.956, 15.266], [9.522, 3.522, 15.286], [9.485, 6.005, 18.895], [5.858, 2.149, 11.339], [4.272, 8.601, 16.104], [6.547, 4.51, 15.277], [4.612, 4.175, 19.387], [3.585, 7.27, 12.023], [0.914, 6.931, 19.809], [7.977, 7.707, 15.786], [4.314, 2.446, 13.637], [4.762, 1.937, 9.33], [9.408, 3.991, 13.033]]}, "notes_on_the_results": {"known_limit": "Where our DFT code holds a lanthanide's 4f shell in the core, it uses pslibrary's PAW files with an added f projector. That projector was set by agreement with VASP, so a repeat in VASP isn't wholly independent. "}, "run_times": ["melt and quench of 2 cells with the learned potential PET-MAD, 64 runs (164 atoms): 3,172 to 6,674 s each on 4 vCPUs (AMD EPYC, Intel Xeon).", "r²SCAN relaxation in our DFT code, 128 runs (164 atoms): 151 to 1,107 s each on 16 vCPUs (AMD EPYC, Intel Xeon).", "HSE06 single point in our DFT code, 4 runs (164 atoms): 592 to 872 s each on 16 vCPUs (AMD EPYC, Intel Xeon)."]}